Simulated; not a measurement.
{"formula": "FeScO2Cl2", "space_group": "Pmm2", "property": "relaxed structure and formation energy", "method": {"name": "r²SCAN+U+rVV10 (U = 2.5 eV on Fe)", "program": "dft", "known_error": "On oxides and halides with a U in our tests, it missed measured formation enthalpies by 0.03 eV per atom and volumes by 2% on average. Its competing phases and elements may have used any of our builds. Put on one zero, their energies agreed within 0.13 meV per atom in nine of ten, but about one magnetic run in fifty ended in another state."}, "notes": ["The hull is built from a list of measured and predicted phases of these elements, in the same method. Most of those were relaxed by a learned potential and then loosely by DFT, which in a few left the potential's cell as it was.", "The energies of the metals with a U, and of O₂, F₂ and Cl₂, each have a shift that is fitted to measured formation enthalpies.", "A label such as O1 counts that element's sites, in the structure's order.", "Our list of phases has no other structure of this formula, so none was compared.", "Its gap is called direct or indirect in the zone of the magnetic cell, which is 4 times as large as the crystal's primitive cell and folds its bands.", "In our tests on oxides, the gap in r²SCAN with a U missed measured ones by 0.5 eV on average, and was about as often too wide as too narrow.", "r²SCAN+U+rVV10 can choose the wrong magnetic order, or give one to a crystal that really has none."], "values": {"formation_energy_eV_per_atom": -2.344, "energy_above_hull_meV_per_atom": 29, "band_gap_eV": 2.59, "gap_is_direct": true, "least_direct_gap_eV": 2.59, "density_g_per_cm3": 3.24, "volume_Å3_per_atom": 17.42, "magnetic_order": "antiferromagnetic", "kind_of_order_is_decided_in_this_method": true, "net_moment_μB_per_formula_unit": 0.0, "dimensions_of_bonding": 2, "is_polar": true, "nearest_neighbours_Å": {"Fe–O": 2.01, "Sc–O": 2.03, "Fe–Cl": 2.39, "Sc–Cl": 2.49}, "neighbours": {"Fe": "4 O (2 at 2.01 and 2 at 2.09 Å) and 2 Cl at 2.39 Å", "Sc": "4 O (2 at 2.03 and 2 at 2.13 Å) and 2 Cl at 2.49 Å", "O1": "2 Fe at 2.01 Å and 2 Sc at 2.13 Å", "O2": "2 Sc at 2.03 Å and 2 Fe at 2.09 Å", "Cl1": "2 Sc at 2.49 Å (86° apart)", "Cl2": "2 Fe at 2.39 Å (90° apart)"}, "shortest_distances_of_other_pairs_Å": {"Fe–Sc": 3.16, "Fe–Fe": 3.38, "Sc–Sc": 3.38}, "lowest_mixture_of_other_formulas": [{"formula": "ScOCl", "space_group": "R-3m", "share_of_atoms": 0.5, "formation_energy_eV_per_atom": -3.325, "structure_is_by_analogy": true}, {"formula": "Fe2O3", "space_group": "R-3c", "share_of_atoms": 0.278, "formation_energy_eV_per_atom": -1.715, "structure_is_from": "the Materials Project"}, {"formula": "FeCl3", "space_group": "R-3", "share_of_atoms": 0.222, "formation_energy_eV_per_atom": -1.054, "structure_is_from": "the Materials Project"}], "energy_above_that_mixture_meV_per_atom": 29}, "structure": {"cell": {"a": 3.381, "b": 3.876, "c": 7.979}, "sites": [["Fe", "1a", 0, 0, 0], ["Sc", "1d", 0.5, 0.5, 0.2306], ["O", "1b", 0, 0.5, 0.0675], ["O", "1c", 0.5, 0, 0.1538], ["Cl", "1b", 0, 0.5, 0.4594], ["Cl", "1c", 0.5, 0, 0.7878]], "relaxed_in": "r²SCAN+U+rVV10 (U = 2.5 eV on Fe)", "before_relaxation": {"source": "a calculated one from the Open Quantum Materials Database", "space_group": "Pmm2", "cell": {"a": 3.383, "b": 3.932, "c": 8.132}, "sites": [["Fe", "1a", 0, 0, 0], ["Sc", "1d", 0.5, 0.5, 0.2253], ["O", "1b", 0, 0.5, 0.0663], ["O", "1c", 0.5, 0, 0.1522], ["Cl", "1b", 0, 0.5, 0.4508], ["Cl", "1c", 0.5, 0, 0.7919]]}}, "notes_on_the_results": {"notes": ["DFT reaches this structure both by itself and after a learned potential has taken the relaxation's first steps. No distortion of lower symmetry was looked for, except any that an order of spins or orbitals brings, so the crystal may be unstable against one.", "Through its 4 O and 2 Cl, Fe shares edges with 2 Fe and 4 Sc, and corners with 2 Fe (Fe–O–Fe 149°). Through its 4 O and 2 Cl, Sc shares edges with 4 Fe and 2 Sc, and corners with 2 Sc (Sc–O–Sc 145°).", "The strongest bonds, judged by their lengths, form layers, and the shortest contact between those is Cl–Cl at 3.67 Å.", "The formation energy is relative to Fe's fitted energy, hcp Sc (ferromagnetic in r²SCAN+rVV10, unlike the real metal; the moments lower that metal by about 40 meV per Sc atom), O₂'s fitted energy and Cl₂'s fitted energy.", "Occupations of the d shells' natural orbitals, out of 1 for each spin, with U = 2.5 eV on Fe: Fe, majority 1.00 × 3, 0.99 × 2 and minority 0.28, 0.27, 0.12, 0.08, 0.07."]}, "run_times": {"relaxation_and_ground_state": ["The learned potential PET-OMat, first guess at the structure, which DFT may not use (6 atoms): 8 s on 4 vCPUs (AMD EPYC).", "r²SCAN+U+rVV10 single point, 16 runs: from 7 s (6 atoms, 60 k-points, light settings) to 28 s (24 atoms, 16 k-points, spin-polarised, light settings) on 4 vCPUs (Intel Xeon), summing to 3.9 min.", "r²SCAN+U+rVV10 single point (24 atoms, 3×3×3 k-mesh, spin-polarised, light settings): 11 s on 16 vCPUs (Intel Xeon).", "r²SCAN+U+rVV10 relaxation, 3 runs (6 atoms, spin-polarised): from 15 s (60 k-points, 4 steps) to 28 s (80 k-points, 7 steps) on 4 vCPUs (Intel Xeon), summing to 61 s.", "r²SCAN+U+rVV10 relaxation, 5 runs (spin-polarised): from 18 s (6 atoms, 336 k-points, 2 steps) to 51 s (24 atoms, 108 k-points, 2 steps) on 16 vCPUs (Intel Xeon), summing to 2.7 min.", "r²SCAN+U+rVV10 single point with band energies, 2 runs (24 atoms, 108 k-points, spin-polarised): 28 s (bands at 8 k-points) and 73 s (bands at 46 k-points) on 16 vCPUs.", "Together these used 93 vCPU-minutes."]}}